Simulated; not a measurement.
{"formula": "Ag3IBr2", "space_group": "Imm2", "property": "Bader charges", "method": {"name": "r²SCAN+rVV10, with Bader's analysis of the density", "program": "our DFT code", "known_error": "In our tests on over 100 crystals, our DFT code's and VASP's mean charges of an element differed by 0.01 e in the median, and by about 0.3 e at most, in perchlorates, where our DFT code's match a calculation with all the electrons."}, "notes": ["A Bader charge is not an oxidation state: in a salt it's usually smaller, and in an alloy it also counts how the atoms share the space.", "Our own script averages the atoms' charges, and gives any maximum of the density on a bond between two like atoms of a non-metal or metalloid to those atoms.", "The values leave out spin–orbit coupling.", "The remaining notes are on the crystal's structure and ground state.", "r²SCAN+rVV10 puts Cu's and Ag's filled d levels too high, so such a compound's gap is typically 1 to 2 eV too narrow, and can close.", "With spin–orbit coupling a gap in r²SCAN+rVV10 is usually too narrow, so it needn't be nearer the real one than the gap without."], "values": {"mean_charges_e": {"Ag": 0.43, "I": -0.32, "Br": -0.49}, "mean_basin_volumes_Å3": {"Ag": 25.0, "I": 43.0, "Br": 34.4}}, "structure": {"cell": {"a": 4.54, "b": 13.547, "c": 6.077}, "sites": [["Ag", "2a", 0, 0, 0], ["Ag", "4d", 0, 0.3326, 0.0402], ["I", "2b", 0, 0.5, 0.7721], ["Br", "4d", 0, 0.1713, 0.7766]], "relaxed_in": "r²SCAN+rVV10", "starting_structure": "a calculated one from the Alexandria database"}, "ground_state": {"method": "r²SCAN+rVV10", "program": "our DFT code", "energy_above_hull_meV_per_atom": 59, "magnetic_order": "none"}, "run_times": {"this_property": ["Our DFT code, r²SCAN+rVV10 single point with Bader charges (6 atoms, 192 k-points): 33 s on 4 vCPUs (Intel Xeon)."]}}